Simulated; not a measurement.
{"formula": "NH4AgCl3", "space_group": "P-4m2", "property": "Bader charges", "method": {"name": "r²SCAN, with Bader's analysis of the density", "program": "our DFT code", "known_error": "In our tests on over 100 crystals, our DFT code's and VASP's mean charges of an element differed by 0.01 e in the median, and by about 0.3 e at most, in perchlorates, where our DFT code's match a calculation with all the electrons."}, "notes": ["A Bader charge is not an oxidation state: in a salt it's usually smaller, and in an alloy it also counts how the atoms share the space.", "Our own script averages the atoms' charges, and gives any maximum of the density on a bond between two like atoms of a non-metal or metalloid to those atoms.", "Electrons between the atoms, as in an electride, count as an atom's unless the density has a maximum there."], "caution": "The crystal's structure or ground state is in some doubt; see the notes after the results.", "values": {"mean_charges_e": {"Ag": 0.84, "N": -1.13, "H": 0.5, "Cl": -0.56}, "mean_basin_volumes_Å3": {"Ag": 15.5, "N": 15.8, "H": 3.2, "Cl": 28.8}}, "structure": {"cell": {"a": 5.096, "c": 5.021}, "sites": [["Ag", "1a", 0, 0, 0], ["N", "1c", 0.5, 0.5, 0.5], ["H", "4k", 0.3359, 0.5, 0.3815], ["Cl", "1d", 0, 0, 0.5], ["Cl", "2g", 0, 0.5, 0.0193]], "relaxed_in": "r²SCAN", "starting_structure": "a calculated one from the Alexandria database"}, "ground_state": {"method": "r²SCAN", "program": "our DFT code", "energy_above_hull_meV_per_atom": 0, "magnetic_order": "none"}, "notes_on_the_results": {"notes": ["The remaining notes are on the crystal's structure and ground state.", "In our runs, under 1% of the halogen-rich crystals that began from a measured structure were metals without moments. So the real crystal may distort, split its valences or take moments, and have a gap, though HSE06 seldom opened one in such a metal's own structure."]}, "run_times": {"this_property": ["Our DFT code, r²SCAN single point with Bader charges (9 atoms, 686 k-points): 22 s on 4 vCPUs (Intel Xeon)."]}}